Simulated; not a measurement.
{"formula": "CaGe(BO3)2", "space_group": "R-3", "property": "large polarons", "method": {"name": "r²SCAN, by Fröhlich's model and Feynman's solution of it, from the band masses, the Born charges and the vibrations at Γ", "program": "dft", "known_error": "In our tests on six simple semiconductors and halides, the electrons' coupling lay within 20% of the value that follows from measurements in five (listed by Devreese, arXiv:cond-mat/0004497) and was half of it in CuCl (whose measured phonon we took from memory), and holes, edges of d or f bands and compounds of Pb, Bi or Po weren't tested."}, "notes": ["Masses are in electron masses, at the polar phonons' energy from each band edge, and α is the Fröhlich coupling. The model leaves out short-range forces, which can trap a carrier whatever its α.", "Here k is in the reciprocal vectors of the cell that is given.", "The remaining notes are on the crystal's structure and ground state.", "The gap in r²SCAN is typically 20 to 30% too narrow, by our tests."], "structure": {"cell": {"a": 4.708, "c": 15.637}, "sites": [["Ca", "3a", 0, 0, 0], ["Ge", "3b", 0, 0, 0.5], ["B", "6c", 0, 0, 0.2335], ["O", "18f", 0.0207, 0.4013, 0.9042]], "relaxed_in": "r²SCAN", "starting_structure": "a calculated one, made by putting other elements into a structure from the Materials Project or the Crystallography Open Database and relaxing it with the learned potential PET-OMat"}, "values": {"electron_frohlich_coupling": 3.53, "electron_polaron_binding_meV": 274, "electron_polaron_mass_m_e": 3.2, "hole_frohlich_coupling": 7.21, "hole_polaron_binding_meV": null, "hole_polaron_mass_m_e": null, "mean_longitudinal_polar_phonon_meV": 75}, "ground_state": {"method": "r²SCAN", "program": "dft", "energy_above_hull_meV_per_atom": 6, "magnetic_order": "none"}, "notes_on_the_results": {"notes": ["ε∞ is 3.11 and ε₀ is 8.75, and 1/ε∞ − 1/ε₀, as a mean over directions, is 0.207. The longitudinal polar modes that screen most lie between 33 and 174 meV. One mean stands for them only roughly.", "Electrons, at the zone-boundary point k = (0, 0, 1.5): the conductivity mass is 1.4, and α uses ⟨√m⟩² = 1.4. Summed over the polar modes, α is 3.53, and with a mean phonon of 74 meV the length √(ħ/2mω) is 6.0 Å. The polaron is bound by 274 meV, and its mass is 3.2. By direction and band, the masses run from about 1.1 to 4.1 or more, so one mass stands for them only roughly. Another valley at Γ, 0.09 eV further from the gap, is left out.", "Holes, at the zone-boundary point k = (0.5, 0, 0.5): the conductivity mass is 5.0, and α uses ⟨√m⟩² = 6.0. Summed over the polar modes, α is 7.21, and with a mean phonon of 74 meV the length √(ħ/2mω) is 2.9 Å. The polaron is bound by 621 meV, and its mass is 160. With the band's anisotropy, the coupling adds to the polaron's mass, to first order, as α = 10.24 would in a round band. By direction and band, the masses run from about 1.3 to 29 or more, so one mass stands for them only roughly. The polaron's binding and mass count as no value, since so strongly coupled a carrier may well trap itself and hop, which a large polaron's model doesn't describe. Many carriers would lie further from the edge than the band was followed, so the conductivity mass and the polaron's mass are rough.", "Each band within 0.12 eV of an edge is calculated out to 0.4 Å⁻¹ from it, and interpolated smoothly between the calculated directions. The conductivity mass is from the carriers' mean squared speed in those bands, by Boltzmann's weights. Their kT is set to two fifths of the phonons' energy, so that a parabolic band's current would be carried at that energy.", "For the coupling and the range of masses, a band is taken as a parabola in each direction, which understates α and the polaron's mass where it flattens further out. Where it doesn't reach the phonons' energy, the parabola is fitted where it comes nearest to that, and is rough. In the coupling, a split-off band counts by its Boltzmann factor at 300 K, or is left out if it's over 0.04 eV away and flat in some direction. A polaron's mass is the conductivity mass times the factor that Feynman's whole solution gives for the ellipsoid that best fits its band."]}, "run_times": {"this_property": ["r²SCAN DFPT Γ-point phonons, permittivity and Born charges with their ground state (10 atoms, 100 k-points, further k-points of its own for the field's response): 17 s on 4 vCPUs (Intel Xeon 6975P-C).", "r²SCAN single point with band energies, 4 runs (10 atoms, 100 k-points): from 5 s (bands at 3 k-points) to 19 s (bands at 189 k-points) on 4 vCPUs, summing to 39 s.", "Together these used 3.7 vCPU-minutes."]}}